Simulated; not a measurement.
{"formula": "Cs2LiEuCl6", "space_group": "Fm-3m", "property": "Bader charges", "method": {"name": "r²SCAN+rVV10, with Bader's analysis of the density", "program": "our DFT code", "known_error": "In our tests on over 100 crystals, our DFT code's and VASP's mean charges of an element differed by 0.01 e in the median, and by about 0.3 e at most, in perchlorates, where our DFT code's match a calculation with all the electrons."}, "notes": ["A Bader charge is not an oxidation state: in a salt it's usually smaller, and in an alloy it also counts how the atoms share the space.", "Our own script averages the atoms' charges, and gives any maximum of the density on a bond between two like atoms of a non-metal or metalloid to those atoms.", "The remaining notes are on the crystal's structure and ground state.", "r²SCAN puts Eu's filled 4f levels too high, which narrows the gap of a compound of divalent Eu or closes it, and its volume can be 5% too small. It also binds trivalent Eu too weakly, by about 0.6 eV for each Eu atom beyond its usual error, in our test against measurement.", "Beside the open 4f shell of trivalent Ce, Eu or Yb, the gap in r²SCAN+rVV10 usually opens at the 4f levels, and was 4 to 8 times too narrow in our tests on five oxides.", "r²SCAN+rVV10 can choose the wrong magnetic order, or give one to a crystal that really has none."], "caution": "The crystal's structure or ground state is in some doubt; see the notes after the results.", "values": {"mean_charges_e": {"Cs": 0.88, "Li": 0.92, "Eu": 1.98, "Cl": -0.78}, "mean_basin_volumes_Å3": {"Cs": 36.8, "Li": 3.7, "Eu": 16.5, "Cl": 32.0}}, "structure": {"cell": {"a": 10.459}, "sites": [["Cs", "8c", 0.25, 0.25, 0.25], ["Li", "4a", 0, 0, 0], ["Eu", "4b", 0.5, 0.5, 0.5], ["Cl", "24e", 0.2444, 0, 0]], "relaxed_in": "r²SCAN+rVV10", "starting_structure": "a calculated one from the Alexandria database"}, "ground_state": {"method": "r²SCAN+rVV10", "program": "our DFT code", "energy_above_hull_meV_per_atom": 0, "magnetic_order": "ferromagnetic", "kind_of_order_is_decided_in_this_method": false}, "notes_on_the_results": {"notes": ["The remaining notes are on the crystal's structure and ground state.", "Its Eu has a moment of about 6 μB, which marks it as trivalent, or nearly so. The real trivalent ion has no moment in its ground state, since its orbital moment, which is left out here, cancels its spin. r²SCAN+rVV10 also puts its one empty majority-spin 4f level at or just above the Fermi level, which closes any real gap or makes it far too narrow.", "The magnetic order is undecided, since the lowest states are too close to rank with confidence.", "A distortion to a lower symmetry strains the crystal by up to 0.9%, which is averaged out in the structure that is given."]}, "run_times": {"this_property": ["Our DFT code, r²SCAN+rVV10 single point with Bader charges (10 atoms, 5×5×5 k-mesh, spin-polarised): 76 s on 4 vCPUs (Intel Xeon)."]}}